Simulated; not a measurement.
{"property": "core-level binding energies and their shifts (XPS)", "molecule": "PtMe2(cod)", "molecule_name": "(1,5-cyclooctadiene)dimethylplatinum", "structure_from": "One conformer of a single free molecule, which r²SCAN+rVV10 in our DFT code relaxed from the learned potential OrbMol's. Some such vapours are largely dimers, and some of these compounds may never have been made.", "series": ["Core levels of compounds of Pt, as free molecules, changing the ligands"], "definition": "A binding energy is the energy that takes one electron out of that atom's core shell, with the other electrons relaxed and the nuclei held, as in the main line of an X-ray photoelectron spectrum (XPS). It counts from the vacuum level. A shift is this line less the other, so that a positive one is a higher binding energy. Its initial-state part is the change in the depth of the shell's Kohn–Sham level without a hole, and its final-state part is the rest, which is negative where the hole is better screened. Satellites, multiplets and vibrations are left out.", "method": "Plane-wave PAW DFT in VASP 6.6.1, in r²SCAN, HSE06, RPBE and PBEsol, all on that one structure, with a cutoff of 450 eV, real-space projectors, Gaussian smearing of 0.05 eV and a cube 17 Å wide, with the Coulomb kernel cut off. The PAW files are Pt, C and H. Each energy is the difference of two self-consistent total energies, with and without the hole (ΔSCF). The hole is spherical and has no spin, and the rest of the core is frozen. The runs have no spin. The electron leaves the molecule. With a hole the bands' fillings are held, with few or no empty bands, so VASP's warnings of too few bands and of their order are expected. The energy is minimised until a step gains under 3 meV, or for at most 40 steps (twice, if those still gain over 30), in PBEsol from the ground state's orbitals, and then in each other functional from the last one's. That aims at the state which grows out of the ground state, though where the hole pulls an empty level down, electrons can drift into it. Charges are Bader's, from critic2, and count the hole's own. They're only a rough guide to a shift, since a hole makes its atom's basin swell, and the border between two atoms of one element moves easily.", "scale": "The calculation gives only differences, so each functional is made to match one measured line of each element, which no shift depends on: Pt 4f7/2 at 71.07 eV from the Fermi level in platinum (as given by NIST Technical Note 1289), with HSE06 made to match r²SCAN on Pt(MeCp)Me3 gas instead; C 1s at 290.84 eV in CH4 gas (as given by Wang and Chong, 2025). ", "known_errors": "Our lab check was on free molecules. r²SCAN missed 90 measured shifts between two gases or two atoms of one by 0.14 eV on average, or 7% of their mean size (HSE06 by 0.16 eV, RPBE by 0.21 eV and PBEsol by 0.17 eV), and by 0.8 at most, and had the right sign in 86 of the 86 of 0.2 eV or more. That met our own marks. It didn't cover all of this molecule's elements. A transition metal's own line in a compound is less sure: r²SCAN missed 6 measured shifts of Ti, Cr, Fe and Co between gases by 0.45 eV on average, or 18% (HSE06 by 0.30 eV). The scale of Pt is set in a metallic crystal, and carries over to other materials less well. On such scales r²SCAN's binding energies of gases were off from measurements by -0.1 to +0.1 eV for Sn, -1.2 to -0.3 eV for Ti, -1.1 to -0.3 eV for Cr, +0.3 to +0.4 eV for Fe and +0.2 to +0.9 eV for Co (at most 0.3%), and no other element was tested. A distance between such a line and another element's has that error too, and shifts between like compounds should be surer. On the molecules by which we chose the PAW files, r²SCAN's shifts differed on average from those of all-electron PySCF, whose whole core relaxes, by 0.03 eV for Pt (2%; 3 molecules; 0.05 eV in the final-state part alone) and 0.05 eV for C (1%; 10 molecules; 0.03 eV in the final-state part alone). A line also depends on its structure: bonds 0.02 Å shorter moved one molecule's Hf 4f by 0.22 eV.", "lines": [{"line": "Pt 4f7/2", "atom": "Pt1", "which_is": "Pt bonded to 6 C", "atoms_like_it_with_itself": 1, "bond_lengths_ang": {"C": [2.06, 2.06, 2.21, 2.21, 2.23, 2.23]}, "binding_energy_eV": {"r²SCAN": 78.23, "HSE06": 78.09, "RPBE": 77.99, "PBEsol": 78.0}, "shifts": [{"from": "free Pt(MeCp)Me3's Pt bonded to 8 C", "eV": {"r²SCAN": -0.76, "HSE06": -0.9, "RPBE": -0.73, "PBEsol": -0.7}, "initial-state_part_in_r²SCAN_eV": -0.57, "final-state_part_in_r²SCAN_eV": -0.19}], "in_r²SCAN": {"bader_charge_without_and_with_the_hole_e": [0.37, 0.41]}}, {"line": "C 1s", "atom": "C2", "which_is": "C bonded to 3 H and Pt", "atoms_like_it_with_itself": 2, "bond_lengths_ang": {"H": [1.09, 1.09, 1.09], "Pt": [2.06]}, "binding_energy_eV": {"r²SCAN": 288.77, "HSE06": 288.74, "RPBE": 288.78, "PBEsol": 288.92}, "shifts": [{"from": "free CH4's C bonded to 4 H", "eV": {"r²SCAN": -2.07, "HSE06": -2.1, "RPBE": -2.07, "PBEsol": -1.92}, "initial-state_part_in_r²SCAN_eV": -0.5, "final-state_part_in_r²SCAN_eV": -1.57}], "in_r²SCAN": {"bader_charge_without_and_with_the_hole_e": [-0.23, -1.07]}}, {"line": "C 1s", "atom": "C3", "which_is": "C bonded to 2 H and 2 C", "atoms_like_it_with_itself": 4, "bond_lengths_ang": {"H": [1.09, 1.09], "C": [1.51, 1.54]}, "binding_energy_eV": {"r²SCAN": 290.64, "HSE06": 290.71, "RPBE": 290.56, "PBEsol": 290.67}, "shifts": [{"from": "free CH4's C bonded to 4 H", "eV": {"r²SCAN": -0.21, "HSE06": -0.14, "RPBE": -0.28, "PBEsol": -0.17}, "initial-state_part_in_r²SCAN_eV": 0.92, "final-state_part_in_r²SCAN_eV": -1.13}], "in_r²SCAN": {"bader_charge_without_and_with_the_hole_e": [0.03, -1.04]}}, {"line": "C 1s", "atom": "C4", "which_is": "C bonded to H, 2 C and Pt", "atoms_like_it_with_itself": 4, "bond_lengths_ang": {"H": [1.09], "C": [1.39, 1.51], "Pt": [2.23]}, "binding_energy_eV": {"r²SCAN": 290.15, "HSE06": 290.28, "RPBE": 290.08, "PBEsol": 290.25}, "shifts": [{"from": "free CH4's C bonded to 4 H", "eV": {"r²SCAN": -0.69, "HSE06": -0.56, "RPBE": -0.76, "PBEsol": -0.59}, "initial-state_part_in_r²SCAN_eV": 1.1, "final-state_part_in_r²SCAN_eV": -1.79}], "in_r²SCAN": {"bader_charge_without_and_with_the_hole_e": [-0.05, -1.17], "range_of_the_like_atoms'_initial-state_shifts_from_this_one_eV": [0.0, 0.06]}}], "agreement_of_the_functionals": {"shifts_whose_sign_they_agree_on": 4, "shifts_whose_sign_they_disagree_on": 0, "their_mean_span": "0.18 eV, or 20% of the shifts' mean size"}, "structure": {"about": "In Å. The atoms with lines are numbered.", "atoms": ["Pt1 0.00 0.00 0.00", "C2 -0.25 2.01 -0.38", "C3 0.59 -0.93 2.91", "C4 -0.16 0.19 2.22", "C 0.73 -0.14 -1.92", "H 1.75 0.25 -1.93", "H 0.75 -1.18 -2.28", "H 0.14 0.46 -2.62", "H 0.60 2.42 -0.93", "H -0.40 2.59 0.53", "H -1.14 2.13 -1.02", "C -1.44 -2.45 1.26", "C -2.25 -1.19 1.62", "C -1.43 0.07 1.68", "C 1.52 -1.71 1.96", "C 0.97 -1.90 0.58", "C -0.35 -2.19 0.25", "H -2.13 -3.20 0.86", "H -1.02 -2.90 2.16", "H -3.02 -1.04 0.85", "H -2.79 -1.34 2.56", "H -1.99 0.99 1.51", "H 0.20 1.20 2.41", "H -0.12 -1.60 3.40", "H 1.20 -0.50 3.71", "H 1.77 -2.68 2.41", "H 2.46 -1.17 1.87", "H 1.72 -2.06 -0.20", "H -0.55 -2.53 -0.76"]}, "run_times": ["the ground state of a molecule in VASP, in PBEsol and then RPBE and then r²SCAN and then HSE06 (29 atoms): 203 s on 16 vCPUs (AMD EPYC).", "a core hole of a molecule in VASP, in PBEsol and then RPBE and then r²SCAN and then HSE06, 4 runs (29 atoms): 199 to 330 s each on 16 vCPUs (AMD EPYC)."]}